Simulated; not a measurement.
{"formula": "TiVSe4", "space_group": "C2/m", "property": "band gap", "method": {"name": "HSE06, without phonons or spin–orbit coupling", "program": "dft", "known_error": "In our tests HSE06 left no gap in two magnets that are measured to have one of about 1 eV or more."}, "notes": ["The calculation keeps the crystal's symmetry, so it could miss a gap that needs orbitals or charges to order, or atoms to pair.", "The remaining notes are on the crystal's structure and ground state.", "Without a U, r²SCAN+rVV10 can turn an insulating sulfide or selenide with moments into a metal, as r²SCAN did GaV₄S₈ in our tests, though most such metals had no gap in HSE06 either.", "r²SCAN+rVV10 can give a metal moments that are too large, or that the real one lacks, and can choose the wrong order."], "caution": "The crystal's structure or ground state is in some doubt; see the notes after the results.", "structure": {"cell": {"a": 13.585, "b": 3.466, "c": 6.025, "beta": 116.16}, "sites": [["Ti", "2a", 0, 0, 0], ["V", "2d", 0, 0.5, 0.5], ["Se", "4i", 0.1249, 0, 0.462], ["Se", "4i", 0.3734, 0, 0.0411]], "relaxed_in": "r²SCAN+rVV10", "starting_structure": "a calculated one from the Alexandria database"}, "values": {"band_gap_eV": 0.0}, "ground_state": {"method": "r²SCAN+rVV10", "program": "dft", "energy_above_hull_meV_per_atom": 12, "band_gap_eV": 0.0, "magnetic_order": "ferromagnetic", "kind_of_order_is_decided_in_this_method": false}, "notes_on_the_results": {"notes": ["Neither spin has a gap at the Fermi level in HSE06.", "The remaining notes are on the crystal's structure and ground state.", "The magnetic order is undecided, since the lowest states are too close to rank with confidence."]}, "run_times": {"this_property": ["HSE06 single point with band energies, 2 runs (6 atoms, 135 k-points, bands at 7 k-points, spin-polarised): 58 to 59 s each on 16 vCPUs (AMD EPYC).", "PBEsol+U single point, 6 runs (6 atoms, 36 k-points, spin-polarised): 7 to 9 s each on 4 vCPUs (AMD EPYC), summing to 47 s.", "PBEsol+U search for the lowest filling of the orbitals (6 atoms, 36 k-points, spin-polarised, light settings): 33 s on 4 vCPUs (AMD EPYC).", "Together these used 37 vCPU-minutes."]}}